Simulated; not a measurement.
{"material": "amorphous SiO₂/largely crystalline HfO₂ with an oxide layer of 50% Pr and 50% Zr", "family": "dipole layers between amorphous silica and largely crystalline hafnia", "design": {"dopant": "Zr", "codopant": "Pr", "share": 50}, "added_cations_1e14_per_cm2": {"Pr": 3.63, "Zr": 3.63}, "method": "Learned potentials made this structure. NEP89 quenched the two films, and PET-MAD relaxed them, and then, with every mass set to 25 u, melted the middle of the stack at 5000 K, held it at 3200 K for 4.5 ps, cooled it to 1400 K in 9 ps and then to 100 K, and relaxed it. r²SCAN in our DFT code at 500 eV (PAW, Γ point, dipole correction) then relaxed it for up to 12 steps, towards 0.12 eV/Å. Atoms tagged 0 stayed where the potentials put them, and those tagged 2 moved as one body. The undoped stacks' and crystalline oxides' values were calculated beforehand in our DFT code, with the same PAW files. A threshold shift is the vacuum step of a blank, which is the same stack with a layer of HfO₂, less this stack's. The learned potential is poor for open 4f shells, so it melted La in place of Pr, and only the DFT relaxation tells the two apart. There Pr is trivalent, with its 4f electrons held in the core, so their levels are left out of the gap.", "check_against_measurements": "This method missed its check: for six elements, differences between mean shifts were 0.32 V off, where 0.25 was allowed and predicting no change gives 0.44. That supports a large change's direction, and not its size. The other quantities are unchecked. No measured shift was compared for Pr. No measured shift was compared for Zr.", "limits": "There is no silicon channel, gate metal or fixed charge, and the layer was put at the interface by hand. The potentials have no explicit long-range electrostatics. PET-MAD's energies favour large dipoles more than r²SCAN's do, so it probably exaggerates differences between layers. The slab's free faces can set its gap. The melt's height is fixed by an assumed volume for each oxide, which the added thickness mostly repeats.", "note": "This is one small glass. Its step scatters from glass to glass by 0.6 to 1.2 V, depending on the layer, so only the mean of many is a prediction. A state's shares are as our DFT code divides it among the atoms, and another division would give other shares.", "caution": "Some of these results are doubtful; see the notes after them.", "zero_of_the_shifts": "The blank only adds HfO₂ to HfO₂, which should shift nothing, yet its vacuum step lies 0.26 ± 0.05 V from that of the stack with no layer, for an unknown cause. So the zero of these shifts is unsure by about that much, and those from the blank were mostly more negative than the measured ones.", "threshold_shift_of_all_cells_V": {"mean": -0.477, "standard_error": 0.066, "cells": 127, "mean_from_the_stack_with_no_layer": -0.214}, "r2SCAN": {"vacuum_step_hafnia_less_silica_eV": -1.535, "slab_gap_eV": 4.143, "highest_filled_state_shares": {"O": 0.95, "Si": 0.0, "Hf": 0.03, "Pr": 0.0, "Zr": 0.01}, "lowest_empty_state_shares": {"O": 0.39, "Si": 0.0, "Hf": 0.6, "Pr": 0.0, "Zr": 0.01}, "threshold_shift_V": -0.145, "largest_force_left_eV_per_angstrom": 0.102, "dopants": {"Pr": {"effective_coordination_number": 5.6, "oxygen_bond_angstrom": 2.401, "share_of_its_oxygens_on_Si": 0.6, "share_of_its_oxygens_on_Hf": 0.4}, "Zr": {"effective_coordination_number": 5.18, "oxygen_bond_angstrom": 2.069, "share_of_its_oxygens_on_Si": 0.14, "share_of_its_oxygens_on_Hf": 0.81}}, "Si_O_Si_bridges": 42, "oxygens_on_one_Si": 12, "O_O_bonds": 0}, "structure_from_the_learned_potentials": {"cell_angstrom": [10.5, 10.5, 30.0], "elements": "O O Si O O Si O Si Si O O O Si O O O O O O O O O O Si O O O O O Si Si O Si Si O O O O Si O O O O Si Si O Si Si Si O O Si Si O Si O O O Si O O O Si O Si O O Si O O O Si O O Hf O O O Hf O Hf O O O O O O Hf O O Hf O O O O O Hf O Hf O Hf O Hf O Hf Hf O Hf Hf Hf O Hf O O Hf O O Hf O Hf O Hf O O O O O O O O Hf Hf O Hf O O O O Hf O Hf O O O Pr O O Pr O O O Pr O O O O Pr Zr Zr O O Zr O Zr O O", "tags": "1011100100000111101111000110011001011110001000101000001011010010000110101212212112111221121111211222112222122221212121221122122111121112222112121111111111111111111111", "positions_angstrom": [[3.298, 5.944, 11.296], [4.267, 9.809, 9.094], [1.332, 0.668, 12.125], [1.02, 4.559, 12.024], [2.251, 0.58, 13.438], [1.011, 0.326, 7.047], [6.202, 9.382, 7.174], [7.084, 1.09, 13.252], [4.406, 6.244, 7.516], [1.91, 1.123, 5.946], [3.037, 5.492, 7.906], [6.726, 3.792, 5.486], [10.164, 8.204, 6.934], [1.143, 6.433, 10.167], [0.469, 2.023, 12.027], [5.148, 9.701, 18.68], [8.982, 3.699, 11.566], [7.624, 4.59, 7.904], [0.244, 9.929, 12.305], [8.582, 0.558, 13.406], [5.928, 10.392, 13.23], [2.235, 0.474, 10.773], [8.337, 10.475, 8.164], [10.288, 6.881, 9.476], [7.386, 8.302, 9.213], [2.052, 4.011, 9.7], [8.28, 8.979, 11.923], [5.408, 3.419, 7.768], [9.9, 5.67, 8.47], [9.293, 9.66, 13.015], [3.087, 7.56, 11.685], [10.489, 1.35, 7.752], [3.357, 1.663, 6.472], [1.9, 5.181, 10.821], [8.288, 2.269, 6.833], [4.059, 9.421, 14.689], [3.012, 5.976, 15.711], [1.957, 7.58, 12.802], [7.832, 7.862, 10.757], [9.252, 4.658, 5.982], [2.946, 2.609, 7.753], [0.332, 9.541, 6.321], [4.768, 4.29, 16.77], [2.288, 4.052, 8.082], [7.985, 3.82, 6.514], [8.599, 2.178, 9.468], [7.864, 2.854, 10.758], [4.647, 9.438, 7.553], [2.725, 9.899, 9.646], [0.233, 6.815, 6.299], [1.908, 10.267, 8.271], [6.268, 4.406, 8.757], [8.918, 1.454, 8.071], [4.84, 5.424, 6.15], [5.194, 8.918, 13.663], [10.433, 8.205, 8.548], [9.66, 9.075, 14.516], [6.644, 3.841, 10.23], [7.622, 9.087, 7.828], [9.22, 7.042, 10.628], [4.16, 0.255, 6.7], [5.475, 5.844, 8.724], [10.378, 3.476, 12.437], [4.175, 7.852, 7.306], [10.364, 5.351, 6.938], [8.543, 8.26, 6.775], [1.026, 4.237, 7.081], [3.748, 4.534, 15.51], [4.555, 4.355, 14.128], [4.233, 2.712, 5.556], [7.048, 1.912, 11.831], [5.255, 3.833, 6.171], [8.571, 5.688, 19.926], [6.599, 0.8, 24.453], [6.682, 2.382, 20.42], [6.602, 4.299, 24.463], [1.348, 0.798, 24.454], [8.403, 8.453, 17.325], [2.644, 9.54, 24.085], [8.416, 0.697, 17.401], [6.699, 6.22, 20.391], [9.369, 2.547, 22.694], [5.302, 0.895, 20.85], [2.883, 0.769, 16.819], [5.744, 2.489, 18.623], [9.041, 7.799, 24.506], [6.647, 6.046, 22.502], [4.374, 4.428, 18.807], [0.251, 6.236, 15.248], [6.644, 9.549, 22.496], [1.861, 6.003, 20.321], [0.201, 0.858, 20.878], [2.549, 7.891, 20.268], [5.747, 4.28, 20.705], [6.648, 2.556, 22.5], [0.468, 6.192, 18.841], [9.835, 9.618, 16.56], [1.396, 6.044, 22.502], [2.646, 2.543, 24.088], [6.6, 7.801, 24.455], [9.389, 0.968, 19.293], [2.588, 0.565, 19.825], [7.896, 9.546, 24.08], [4.116, 9.542, 22.694], [10.482, 0.797, 22.98], [7.896, 2.545, 24.084], [0.373, 2.375, 18.728], [7.896, 6.046, 24.087], [2.645, 6.041, 24.089], [10.481, 7.796, 22.981], [3.789, 7.793, 24.512], [9.358, 7.538, 19.006], [3.794, 4.292, 24.514], [5.823, 5.926, 18.633], [5.23, 7.794, 22.984], [0.882, 8.28, 16.78], [4.118, 6.044, 22.701], [4.193, 0.916, 18.34], [1.348, 7.793, 24.457], [10.485, 4.297, 22.984], [2.892, 5.735, 18.465], [1.403, 9.456, 20.373], [9.041, 0.794, 24.505], [9.368, 9.548, 22.688], [7.615, 5.552, 14.911], [3.789, 0.788, 24.507], [1.398, 2.553, 22.501], [8.464, 3.534, 16.974], [0.401, 4.218, 20.608], [2.987, 2.77, 18.534], [1.399, 6.238, 16.896], [5.235, 4.296, 22.988], [5.395, 1.028, 16.623], [1.76, 2.602, 20.319], [10.49, 7.872, 20.819], [4.121, 2.546, 22.7], [1.394, 9.544, 22.498], [9.044, 4.295, 24.508], [5.23, 0.794, 22.982], [5.385, 7.729, 20.939], [9.609, 4.372, 18.701], [1.352, 4.296, 24.462], [8.458, 2.863, 19.596], [9.369, 6.046, 22.698], [4.114, 1.364, 14.748], [7.736, 0.502, 20.262], [6.736, 6.901, 11.356], [6.798, 6.919, 16.621], [0.308, 0.843, 16.202], [6.148, 7.819, 14.353], [0.534, 4.297, 17.017], [6.137, 5.706, 13.085], [10.312, 9.625, 18.825], [3.012, 4.271, 20.567], [4.483, 8.142, 12.375], [7.643, 8.063, 19.886], [1.772, 8.839, 14.515], [9.41, 4.846, 15.497], [6.209, 9.5, 20.301], [2.658, 8.467, 10.404], [8.914, 5.99, 17.463], [7.119, 2.035, 16.71], [2.679, 3.25, 15.544], [1.491, 2.272, 16.915], [6.772, 1.984, 14.583], [9.966, 3.624, 13.978]]}, "structure_after_r2SCAN": {"cell_angstrom": [10.5, 10.5, 30.0], "elements": "O O Si O O Si O Si Si O O O Si O O O O O O O O O O Si O O O O O Si Si O Si Si O O O O Si O O O O Si Si O Si Si Si O O Si Si O Si O O O Si O O O Si O Si O O Si O O O Si O O Hf O O O Hf O Hf O O O O O O Hf O O Hf O O O O O Hf O Hf O Hf O Hf O Hf Hf O Hf Hf Hf O Hf O O Hf O O Hf O Hf O Hf O O O O O O O O Hf Hf O Hf O O O O Hf O Hf O O O Pr O O Pr O O O Pr O O O O Pr Zr Zr O O Zr O Zr O O", "tags": "1011100100000111101111000110011001011110001000101000001011010010000110101212212112111221121111211222112222122221212121221122122111121112222112121111111111111111111111", "positions_angstrom": [[3.186, 5.932, 11.379], [4.267, 9.809, 9.094], [1.086, 0.64, 11.886], [0.961, 4.471, 12.048], [1.821, 0.674, 13.308], [1.011, 0.326, 7.047], [6.202, 9.382, 7.174], [6.95, 0.972, 13.048], [4.406, 6.244, 7.516], [1.91, 1.123, 5.946], [3.037, 5.492, 7.906], [6.726, 3.792, 5.486], [10.164, 8.204, 6.934], [1.106, 6.376, 10.201], [0.295, 2.01, 11.597], [4.528, 9.41, 18.158], [8.894, 3.776, 11.486], [7.624, 4.59, 7.904], [-0.04, 9.948, 11.911], [8.404, 0.389, 13.358], [5.792, 10.308, 12.898], [2.245, 0.402, 10.753], [8.337, 10.475, 8.164], [10.288, 6.881, 9.476], [7.386, 8.302, 9.213], [2.06, 3.99, 9.705], [8.002, 8.899, 11.805], [5.408, 3.419, 7.768], [9.9, 5.67, 8.47], [9.127, 9.551, 12.765], [2.912, 7.595, 11.591], [10.489, 1.35, 7.752], [3.357, 1.663, 6.472], [1.832, 5.113, 10.854], [8.288, 2.269, 6.833], [3.847, 9.494, 14.275], [2.569, 5.75, 15.228], [1.886, 7.828, 12.752], [7.764, 7.719, 10.688], [9.252, 4.658, 5.982], [2.946, 2.609, 7.753], [0.332, 9.541, 6.321], [4.269, 3.994, 16.296], [2.288, 4.052, 8.082], [7.985, 3.82, 6.514], [8.599, 2.178, 9.468], [7.823, 2.86, 10.707], [4.647, 9.438, 7.553], [2.717, 9.86, 9.604], [0.233, 6.815, 6.299], [1.908, 10.267, 8.271], [6.268, 4.406, 8.757], [8.918, 1.454, 8.071], [4.84, 5.424, 6.15], [5.021, 8.907, 13.378], [10.433, 8.205, 8.548], [9.552, 8.799, 14.132], [6.568, 3.807, 10.216], [7.622, 9.087, 7.828], [9.239, 7.067, 10.634], [4.16, 0.255, 6.7], [5.475, 5.844, 8.724], [10.276, 3.377, 12.296], [4.175, 7.852, 7.306], [10.364, 5.351, 6.938], [8.543, 8.26, 6.775], [1.026, 4.237, 7.081], [3.274, 4.303, 15.032], [4.122, 4.018, 13.684], [4.233, 2.712, 5.556], [7.04, 1.814, 11.668], [5.255, 3.833, 6.171], [8.0, 5.394, 19.461], [5.972, 0.5, 23.928], [6.102, 2.065, 19.927], [5.976, 4.0, 23.938], [0.721, 0.498, 23.929], [7.931, 8.126, 16.805], [2.017, 9.24, 23.56], [7.957, 0.378, 16.908], [6.119, 5.92, 19.885], [8.743, 2.248, 22.169], [4.706, 0.593, 20.334], [2.412, 0.518, 16.207], [5.161, 2.221, 18.156], [8.414, 7.5, 23.981], [6.021, 5.746, 21.977], [3.818, 4.118, 18.323], [-0.334, 5.975, 14.861], [6.017, 9.25, 21.971], [1.291, 5.677, 19.812], [-0.377, 0.559, 20.371], [1.947, 7.577, 19.807], [5.145, 3.98, 20.202], [6.022, 2.256, 21.975], [-0.084, 5.925, 18.339], [9.368, 9.295, 16.129], [0.769, 5.744, 21.977], [2.019, 2.244, 23.563], [5.973, 7.501, 23.93], [8.828, 0.663, 18.8], [1.997, 0.269, 19.297], [7.269, 9.246, 23.555], [3.489, 9.242, 22.169], [9.855, 0.498, 22.455], [7.27, 2.246, 23.559], [-0.194, 2.054, 18.201], [7.27, 5.747, 23.562], [2.018, 5.742, 23.564], [9.854, 7.497, 22.456], [3.163, 7.494, 23.987], [8.786, 7.223, 18.536], [3.167, 3.992, 23.989], [5.244, 5.615, 18.144], [4.604, 7.494, 22.459], [0.511, 8.027, 16.412], [3.492, 5.744, 22.176], [3.637, 0.645, 17.772], [0.721, 7.494, 23.932], [9.858, 3.997, 22.459], [2.357, 5.444, 17.998], [0.824, 9.151, 19.859], [8.414, 0.494, 23.98], [8.741, 9.248, 22.164], [7.061, 5.26, 14.462], [3.162, 0.489, 23.982], [0.772, 2.254, 21.976], [8.01, 3.244, 16.524], [-0.182, 3.915, 20.081], [2.407, 2.462, 17.98], [0.913, 5.992, 16.39], [4.608, 3.996, 22.463], [4.935, 0.799, 16.159], [1.182, 2.261, 19.78], [9.866, 7.6, 20.323], [3.494, 2.247, 22.176], [0.768, 9.245, 21.973], [8.417, 3.995, 23.983], [4.603, 0.494, 22.457], [4.789, 7.431, 20.417], [9.081, 4.074, 18.234], [0.725, 3.997, 23.937], [7.865, 2.541, 19.067], [8.742, 5.747, 22.173], [3.854, 1.429, 14.245], [7.138, 0.191, 19.724], [6.753, 6.608, 11.139], [6.292, 6.599, 16.22], [-0.1, 0.48, 15.748], [5.831, 7.739, 14.138], [0.036, 4.041, 16.592], [5.538, 5.741, 12.73], [9.764, 9.318, 18.349], [2.424, 3.923, 20.059], [4.432, 8.082, 12.065], [7.0, 7.75, 19.28], [1.597, 9.129, 14.547], [8.857, 4.574, 15.069], [5.596, 9.197, 19.772], [2.557, 8.381, 10.217], [8.33, 5.665, 17.015], [6.652, 1.78, 16.389], [2.19, 3.053, 15.061], [0.946, 2.054, 16.347], [6.477, 1.885, 14.304], [9.833, 3.252, 13.828]]}, "notes_on_the_results": {"known_limit": "Where our DFT code holds a lanthanide's 4f shell in the core, it uses pslibrary's PAW files with an added f projector. That projector was set by agreement with VASP, so a repeat in VASP isn't wholly independent. "}, "run_times": ["melt and quench of 2 cells with the learned potential PET-MAD, 64 runs (166 atoms): 2,256 to 5,454 s each on 4 vCPUs (AMD EPYC, Intel Xeon).", "r²SCAN relaxation in our DFT code, 128 runs (166 atoms): 138 to 1,035 s each on 16 vCPUs (AMD EPYC, Intel Xeon).", "HSE06 single point in our DFT code, 4 runs (166 atoms): 427 to 1,024 s each on 16 vCPUs (AMD EPYC, Intel Xeon)."]}